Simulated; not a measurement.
{"material": "amorphous Ta₇₆Ba₁₅Ge₉ oxide", "family": "optical oxide films and glasses", "design": {"base": "Ta", "second": "Ge", "second_percent": 9, "third": "Ba", "third_percent": 15, "fourth": null, "fourth_percent": 0}, "nominal_atomic_percent": {"Ba": 4.64, "Ge": 2.79, "O": 69.04, "Ta": 23.53}, "method": "One cell of this glass, which learned potentials quenched from the melt and DFT then relaxed. One cell's values scatter about the glass's. Springs kept the hot anions from pairing. So fast a quench leaves more disorder than a real glass has, and the composition may really crystallise or unmix. VASP then calculated the cells in r²SCAN+rVV10 at one k-point, without spin. A cell counts as relaxed if no force is over 0.15 eV/Å. A learned potential proposes how the ions follow a strain or a field, and directions in which it slides are pinned. That can leave one cell's modulus a fifth too high. The moduli are Voigt's averages, an upper bound. Neighbours are counted within 1.32 times the cation's usual distance to its three nearest anions, and their means are over the cations. The mean bond length averages each kind of bond's median. The formation energy is from the elements' crystals and molecules, whose runs had their own cutoff and k-meshes, with no correction. The electrons' responses are plain r²SCAN's. The spectrum is of independent electrons on a finer mesh, with the empty bands raised by HSE06's shift. Tauc's line is fitted where α is 30,000 to 200,000 per cm, and no gap is given where it ends well below the cells' lowest transitions. The index is at 633 nm, from ε∞ in a finite field, with that spectrum's dispersion.", "check_against_measurements": {"summary": "Against measurements on dense films and bulk glasses of oxides and oxynitrides, this method's mean error, and its root-mean-square error in a change, were: density 1% low and 5% (45 cases); Young's modulus 18% low and 21% (29 cases); index 1% high and 3% (34 cases); dielectric constant κ 3% low and 37% (76 cases); Tauc gap 13% low and 23% (31 cases, and 1 with no value). Over amorphous materials of all sorts, they were 1% high and 2% for 50 bond lengths, and 1% high and 13% for 53 coordination numbers. No formation energy or thermal conductivity was compared.", "properties": {"density": {"bar": "met", "least_change_taken_as_resolved": "12%"}, "Young's modulus": {"bar": "missed, with an error in a change of 21% (23% among films), against a bar of 11% and 64% for predicting no change", "least_change_taken_as_resolved": "26%"}, "refractive index": {"bar": "missed, with an error in a change of 4.1% among films, against a bar of 3.5% and 19% for predicting no change", "least_change_taken_as_resolved": "7%"}, "dielectric constant κ": {"bar": "missed, with an error in a change of 37% (45% among films), against a bar of 15% and 90% for predicting no change", "least_change_taken_as_resolved": "57%"}, "Tauc gap": {"bar": "missed, with an error in a change of 23%, against a bar of 9% and 39% for predicting no change", "least_change_taken_as_resolved": "26%"}, "mean bond length": {"bar": "missed, with an error in a change of 2.7% among films, against a bar of 2% and 22% for predicting no change", "least_change_taken_as_resolved": "4%"}, "mean coordination number": {"bar": "missed, with an error in a change of 13% (15% among films), against a bar of 10% and 69% for predicting no change", "least_change_taken_as_resolved": "17%"}}}, "atoms_in_the_cell": {"Ba": 5, "Ge": 3, "O": 71, "Ta": 24}, "density_g_per_cm3": 6.593, "youngs_modulus_gpa": 69.09, "mean_coordination": 5.625, "mean_bond_length_angstrom": 2.095, "formation_energy_ev_per_atom": -2.974, "static_dielectric_constant": 14.188, "refractive_index": 1.956, "tauc_gap_ev": 4.834, "bulk_modulus_gpa": 56.917, "shear_modulus_gpa": 26.621, "electronic_dielectric_constant": 3.691, "hse06_gap_between_levels_at_gamma_ev": 4.665, "failures": [], "structure_from_the_learned_potential": {"cubic_cell_side_angstrom": 11.768, "positions_angstrom": {"Ba": [[8.936, 6.267, 8.441], [8.214, 10.967, 6.265], [10.076, 10.082, 2.582], [5.381, 8.686, 8.096], [5.947, 11.008, 1.11]], "Ge": [[11.097, 8.45, 6.153], [0.089, 0.023, 8.941], [8.228, 2.374, 10.397]], "O": [[7.488, 10.28, 8.631], [3.041, 1.435, 6.912], [3.629, 7.577, 6.285], [9.966, 7.035, 5.958], [2.856, 10.963, 0.11], [2.269, 1.558, 1.218], [0.624, 1.9, 3.837], [7.49, 5.501, 10.617], [3.648, 7.62, 9.913], [5.017, 9.782, 10.739], [9.304, 8.632, 9.787], [6.403, 9.107, 5.633], [8.08, 10.3, 11.733], [3.206, 10.256, 8.813], [11.032, 4.569, 7.885], [0.945, 11.279, 7.514], [2.147, 5.453, 10.497], [6.913, 1.525, 1.941], [4.781, 9.26, 2.829], [7.03, 4.459, 1.559], [2.94, 5.893, 1.44], [2.41, 11.575, 3.116], [1.288, 0.459, 10.078], [4.998, 5.23, 11.037], [11.447, 6.602, 9.716], [9.601, 2.122, 2.963], [0.018, 3.719, 1.885], [11.472, 1.578, 0.165], [10.752, 8.222, 0.129], [2.45, 6.34, 3.849], [1.183, 9.168, 10.254], [7.531, 6.923, 4.134], [0.838, 7.825, 5.556], [2.566, 3.687, 2.752], [8.97, 2.78, 0.231], [6.617, 2.957, 10.274], [10.354, 9.761, 5.332], [8.571, 2.159, 6.861], [2.912, 4.65, 5.988], [6.231, 6.335, 8.575], [5.179, 2.893, 6.298], [5.246, 7.019, 0.999], [5.018, 6.982, 3.666], [8.376, 4.818, 5.83], [10.692, 10.687, 9.622], [4.835, 11.489, 6.97], [1.752, 3.544, 8.271], [3.735, 1.832, 4.302], [3.111, 8.202, 0.538], [4.337, 4.073, 8.622], [1.572, 6.185, 7.708], [8.544, 0.709, 10.033], [9.217, 3.31, 9.247], [6.937, 3.99, 7.789], [0.217, 10.889, 1.164], [10.058, 5.191, 0.348], [7.519, 9.644, 3.085], [0.318, 6.371, 1.683], [9.532, 4.603, 3.392], [10.665, 2.93, 5.678], [11.228, 8.578, 7.901], [2.424, 8.732, 3.181], [0.011, 3.875, 10.475], [8.212, 7.047, 1.071], [6.798, 1.213, 5.436], [4.912, 11.316, 4.267], [2.765, 10.276, 5.735], [7.135, 3.348, 4.097], [0.309, 4.805, 4.202], [9.997, 7.253, 3.099], [11.048, 1.415, 8.251]], "Ta": [[9.12, 6.113, 4.515], [3.532, 6.41, 11.322], [0.835, 5.104, 9.099], [1.215, 0.285, 0.256], [10.935, 3.211, 3.87], [10.196, 2.902, 7.627], [2.244, 6.569, 5.917], [10.242, 6.813, 1.208], [1.393, 5.203, 2.674], [8.658, 10.502, 10.035], [6.386, 8.487, 3.941], [10.886, 3.353, 0.224], [2.323, 1.87, 3.081], [7.19, 3.218, 6.072], [6.029, 4.686, 9.351], [7.872, 2.924, 2.429], [3.692, 7.432, 2.466], [4.968, 0.987, 5.556], [3.311, 3.375, 7.245], [3.236, 9.474, 10.779], [3.324, 10.233, 3.901], [2.847, 11.261, 7.332], [6.809, 5.972, 0.522], [11.27, 8.49, 9.852]]}}, "structure_relaxed_by_dft": {"cubic_cell_side_angstrom": 11.715, "positions_angstrom": {"Ba": [[8.886, 6.265, 8.394], [8.24, 10.946, 6.262], [9.949, 10.12, 2.439], [5.373, 8.679, 8.06], [5.867, 10.961, 1.103]], "Ge": [[11.047, 8.442, 6.108], [0.094, 0.033, 8.921], [8.168, 2.375, 10.363]], "O": [[7.449, 10.256, 8.625], [3.012, 1.415, 6.838], [3.66, 7.556, 6.241], [9.929, 7.021, 5.915], [2.917, 10.93, 0.136], [2.296, 1.616, 1.183], [0.641, 1.884, 3.846], [7.482, 5.415, 10.557], [3.633, 7.581, 9.86], [5.023, 9.718, 10.676], [9.25, 8.596, 9.773], [6.443, 9.048, 5.633], [8.079, 10.294, 0.047], [3.171, 10.19, 8.779], [10.962, 4.595, 7.851], [0.897, 11.212, 7.472], [2.149, 5.398, 10.447], [6.897, 1.489, 1.948], [4.736, 9.193, 2.832], [7.002, 4.425, 1.55], [2.894, 5.856, 1.435], [2.382, 11.543, 3.077], [1.348, 0.463, 10.014], [5.002, 5.2, 11.012], [11.409, 6.586, 9.691], [9.576, 2.047, 2.966], [0.038, 3.688, 1.877], [11.439, 1.555, 0.141], [10.701, 8.25, 0.144], [2.425, 6.326, 3.838], [1.182, 9.173, 10.231], [7.512, 6.855, 4.126], [0.857, 7.822, 5.54], [2.569, 3.713, 2.799], [8.915, 2.746, 0.267], [6.541, 2.911, 10.227], [10.316, 9.75, 5.264], [8.531, 2.123, 6.866], [2.884, 4.628, 5.934], [6.189, 6.331, 8.558], [5.161, 2.868, 6.282], [5.2, 6.977, 1.001], [4.991, 6.922, 3.677], [8.409, 4.754, 5.819], [10.643, 10.658, 9.636], [4.796, 11.411, 6.951], [1.709, 3.51, 8.209], [3.789, 1.834, 4.232], [3.075, 8.155, 0.53], [4.293, 4.062, 8.582], [1.577, 6.169, 7.678], [8.526, 0.721, 9.997], [9.175, 3.319, 9.241], [6.92, 3.988, 7.752], [0.264, 10.835, 1.145], [10.011, 5.156, 0.35], [7.456, 9.562, 3.026], [0.312, 6.349, 1.626], [9.456, 4.529, 3.319], [10.631, 2.904, 5.667], [11.15, 8.572, 7.865], [2.368, 8.696, 3.136], [11.709, 3.851, 10.41], [8.16, 7.03, 1.04], [6.782, 1.19, 5.411], [4.879, 11.224, 4.259], [2.708, 10.203, 5.705], [7.098, 3.334, 4.083], [0.226, 4.842, 4.189], [9.955, 7.208, 3.07], [10.996, 1.427, 8.254]], "Ta": [[9.114, 6.057, 4.48], [3.518, 6.381, 11.28], [0.83, 5.074, 9.055], [1.266, 0.293, 0.249], [10.894, 3.174, 3.853], [10.146, 2.91, 7.604], [2.253, 6.558, 5.896], [10.179, 6.804, 1.184], [1.356, 5.189, 2.66], [8.619, 10.466, 10.032], [6.356, 8.419, 3.94], [10.825, 3.328, 0.218], [2.336, 1.881, 3.053], [7.168, 3.185, 6.042], [5.994, 4.66, 9.299], [7.862, 2.899, 2.423], [3.658, 7.388, 2.475], [4.946, 0.962, 5.532], [3.286, 3.353, 7.194], [3.224, 9.434, 10.718], [3.27, 10.183, 3.875], [2.807, 11.196, 7.293], [6.764, 5.921, 0.501], [11.216, 8.468, 9.821]]}}, "run_times": ["melt and quench on the learned potential PET-MAD-S 1.6 (with VASP's single points, to correct its pressure), 5 runs (100 to 103 atoms): 4,989 to 7,656 s each on 4 vCPUs (Intel Xeon).", "r²SCAN+rVV10 relaxation in VASP, 6 runs (100 to 103 atoms): 1,095 to 6,053 s each on 16 vCPUs (AMD EPYC, Intel Xeon).", "r²SCAN response to a field in VASP, 4 runs (100 to 103 atoms): 1,426 to 3,027 s each on 16 vCPUs (AMD EPYC, Intel Xeon).", "r²SCAN+rVV10 force constants in VASP, 4 runs (100 to 103 atoms): 1,300 to 1,913 s each on 16 vCPUs (AMD EPYC).", "r²SCAN+rVV10 elastic constants in VASP, 6 runs (100 to 103 atoms): 1,489 to 3,212 s each on 16 vCPUs (AMD EPYC).", "HSE06 levels in VASP, 4 runs (100 to 103 atoms): 295 to 582 s each on 16 vCPUs (AMD EPYC, Intel Xeon).", "r²SCAN optical spectrum in VASP, 4 runs (100 to 103 atoms): 852 to 1,301 s each on 16 vCPUs (AMD EPYC, Intel Xeon).", "melt and quench on the learned potential PET-MAD-S 1.6 (101 atoms): 4,493 s on 4 vCPUs (Intel Xeon)."]}